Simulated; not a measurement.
{"material": "BiScO₃/KNbO₃ on GdScO₃(001)", "family": "junctions of perovskite oxides", "design": {"substrate": "GdScO3", "face": "001", "first": "BiScO3", "second": "KNbO3"}, "junction": "BiScO₃/KNbO₃ on GdScO₃(001)", "structure": "perovskite", "substrate": "GdScO₃", "face": "(001)", "method": {"program": "dft", "version": "0.2.0 for most permittivities and relaxations of superlattices", "settings": "PAW at 520 eV. Each layer is relaxed in r²SCAN as a strained bulk crystal. Its band edges are those of a dielectric-dependent hybrid, which is PBE0 with its share of exact exchange set once to the inverse of the layer's electronic permittivity in r²SCAN. r²SCAN adds the shifts from a finer k-mesh and from spin–orbit coupling. The potentials at the atoms of an r²SCAN superlattice line up the two layers, whose middles are held while the interfaces relax, and the barriers are the mean of its two interfaces'."}, "check_against_measurements": {"summary": "The barrier for holes was compared with five measured junctions (Schafranek et al., 2011; Treske et al., 2015; Baniecki et al., 2017; Kim et al., 2019; Hoffmann et al., 2026), which are too few for a verdict. Two of the five are photoemission values that their authors think 0.3 and 0.4 eV too small, and two more junctions were left out since laboratories disagree. Its mean error was 0.58 eV in a value, more than the measured values' mean size of 0.34 eV, and 0.43 eV in a change between two junctions, which beats predicting no change (0.73 eV) only through one of the five. Two barriers calculated as 1.1 eV were measured as 0.16 and 0.30 eV, and one calculated as −0.54 eV as 0.15 eV. HSE06, which hadn't been chosen beforehand, did better on the same five, with 0.37 eV in a value and 0.16 eV in a change. The barrier for electrons did worse than predicting no change, with a mean error of 1.2 eV on six junctions, whose values were derived from valence offsets and gaps, or from tunnelling fits that their authors call underestimates (Kim et al., 2017 and 2019; Cho et al., 2021). Alloys and the gaps are unchecked.", "properties": {"barrier for holes": {"bar": "missed, with too few cases, an error in a change of 0.43 eV, against a bar of 0.35 and 0.73 for predicting no change, and an error in a value of 0.58 eV, against a bar of 0.17", "least_change_taken_as_resolved": "0.75 eV"}}, "failed": {"barrier for electrons": "an error in a change of 0.83 eV, against a bar of 0.13 and 0.27 for predicting no change"}}, "warnings": "An alloy is one small ordered cell, the interfaces are undoped, and the atoms don't vibrate. Whether a layer could be grown, or would relax its strain, separate or take another structure, is untested. Each bulk layer keeps a centre of inversion, so a ferroelectric is calculated unpolarised. The superlattice's free planes can polarise. In five junctions with a titanate, barring their moves in the plane changed the r²SCAN line-up by up to 0.05 eV. Relaxed in the DFT code's r²SCAN, eleven alloys' lattice constants lay from 0.1% below to 0.8% above the interpolated ones, so an alloy's strains can be out by that much. Two B cations in equal amounts are in rock-salt order, whose gap may be far from a random alloy's. The layers share an AO plane at one interface and a BO₂ plane at the other, and the barriers are the mean of the two. Those planes leave no charge even where the cations' valences differ, so any electron gas is left out.", "definitions": "The barrier for electrons is the second layer's conduction edge less the first's, and that for holes is the first's valence edge less the second's. Of the four methods, the last is the result, and the only one that the check against measurements speaks of. The substrate only sets the lattice in the plane. Strain is positive under tension, against a lattice that in an alloy is interpolated linearly between calculated ones.", "barriers_from_the_first_layer_into_the_second_eV": {"r²SCAN": {"electrons": -1.885, "holes": 0.544}, "HSE06": {"electrons": -1.906, "holes": 0.801}, "dielectric-dependent hybrid": {"electrons": -1.837, "holes": 0.751}, "that hybrid with spin–orbit coupling": {"electrons": -1.355, "holes": 0.714}}, "calculated_alignment": "staggered (type II)", "layers": [{"material": "BiScO₃", "is_an_ordered_model_of_an_alloy": false, "strains_along_the_cell_vectors_in_the_plane_percent": [-1.69, -1.69], "principal_strains_in_the_plane_percent": [-1.69, -1.69], "strain_along_the_growth_percent": 1.4, "mean_bonds_A": {"Sc–O": 2.106}, "mean_B_O_B_angles_degrees": {"in the plane": 143.1, "across the plane": 144.8}, "electronic_permittivity_r2scan": 6.05, "share_of_exact_exchange": 0.165, "orbitals_of_the_edges_r2scan": {"valence": {"O 2p": 0.761, "Sc 3d": 0.027, "Bi 6s": 0.192, "Bi 6p": 0.011}, "conduction": {"O 2s": 0.13, "O 2p": 0.11, "Sc 3s": 0.006, "Sc 4s": 0.012, "Sc 3d": 0.233, "Bi 6p": 0.508}}, "gap_eV": {"r²SCAN": 3.311, "HSE06": 3.962, "dielectric-dependent hybrid": 4.062, "that hybrid with spin–orbit coupling": 3.573}, "structure_before_relaxing_A": {"symbols": ["O", "O", "O", "O", "O", "O", "O", "O", "O", "O", "O", "O", "Sc", "Sc", "Sc", "Sc", "Bi", "Bi", "Bi", "Bi"], "cell": [[5.601, 0.0, 0.0], [0.0, 5.601, 0.0], [0.0, 0.0, 8.139575]], "positions": [[1.260225, 1.540275, -0.203484], [4.060725, 1.260225, 0.203484], [1.540275, 4.340775, -0.203484], [4.340775, 4.060725, 0.203484], [0.280058, 0.0, 2.034894], [2.520442, 2.8005, 2.034894], [1.260225, 1.540275, 4.273271], [4.060725, 1.260225, 3.866304], [1.540275, 4.340775, 4.273271], [4.340775, 4.060725, 3.866304], [-0.280058, 0.0, 6.104682], [3.080558, 2.8005, 6.104682], [0.0, 0.0, 0.0], [2.8005, 2.8005, 0.0], [0.0, 0.0, 4.069788], [2.8005, 2.8005, 4.069788], [2.8005, 0.0, 2.034894], [0.0, 2.8005, 2.034894], [2.8005, 0.0, 6.104682], [0.0, 2.8005, 6.104682]]}, "structure_after_relaxing_A": {"symbols": ["O", "O", "O", "O", "O", "O", "O", "O", "O", "O", "O", "O", "Sc", "Sc", "Sc", "Sc", "Bi", "Bi", "Bi", "Bi"], "cell": [[5.601, 0.0, 0.0], [0.0, 5.601, 0.0], [0.0, 0.0, 8.169811]], "positions": [[1.051823, 1.729539, 7.713711], [3.852323, 1.070961, 0.456099], [1.748677, 4.530039, 7.713711], [4.549177, 3.871461, 0.456099], [0.62665, 0.161076, 2.042453], [2.17385, 2.961576, 2.042453], [1.051823, 1.729539, 4.541005], [3.852323, 1.070961, 3.628806], [1.748677, 4.530039, 4.541005], [4.549177, 3.871461, 3.628806], [4.97435, -0.161076, 6.127358], [3.42715, 2.639424, 6.127358], [0.0, 0.0, 0.0], [2.8005, 2.8005, 0.0], [-0.0, 0.0, 4.084905], [2.8005, 2.8005, 4.084905], [2.853301, -0.203654, 2.042453], [-0.052801, 2.596846, 2.042453], [2.747699, 0.203654, 6.127358], [0.052801, 3.004154, 6.127358]]}}, {"material": "KNbO₃", "is_an_ordered_model_of_an_alloy": false, "strains_along_the_cell_vectors_in_the_plane_percent": [-0.9, -0.9], "principal_strains_in_the_plane_percent": [-0.9, -0.9], "strain_along_the_growth_percent": 0.35, "mean_bonds_A": {"Nb–O": 1.988}, "mean_B_O_B_angles_degrees": {"in the plane": 179.9, "across the plane": 179.9}, "electronic_permittivity_r2scan": 5.69, "share_of_exact_exchange": 0.176, "orbitals_of_the_edges_r2scan": {"valence": {"O 2p": 1.0}, "conduction": {"Nb 4d": 1.0}}, "gap_eV": {"r²SCAN": 1.971, "HSE06": 2.857, "dielectric-dependent hybrid": 2.977, "that hybrid with spin–orbit coupling": 2.932}, "structure_before_relaxing_A": {"symbols": ["O", "O", "O", "O", "O", "O", "O", "O", "O", "O", "O", "O", "Nb", "Nb", "Nb", "Nb", "K", "K", "K", "K"], "cell": [[5.601, 0.0, 0.0], [0.0, 5.601, 0.0], [0.0, 0.0, 8.035584]], "positions": [[1.260225, 1.540275, -0.200918], [4.060725, 1.260225, 0.200918], [1.540275, 4.340775, -0.200918], [4.340775, 4.060725, 0.200918], [0.28001, 0.0, 2.008896], [2.52049, 2.8005, 2.008896], [1.260225, 1.540275, 4.21871], [4.060725, 1.260225, 3.816874], [1.540275, 4.340775, 4.21871], [4.340775, 4.060725, 3.816874], [-0.28001, 0.0, 6.026688], [3.08051, 2.8005, 6.026688], [0.0, 0.0, 0.0], [2.8005, 2.8005, 0.0], [0.0, 0.0, 4.017792], [2.8005, 2.8005, 4.017792], [2.8005, 0.0, 2.008896], [0.0, 2.8005, 2.008896], [2.8005, 0.0, 6.026688], [0.0, 2.8005, 6.026688]]}, "structure_after_relaxing_A": {"symbols": ["O", "O", "O", "O", "O", "O", "O", "O", "O", "O", "O", "O", "Nb", "Nb", "Nb", "Nb", "K", "K", "K", "K"], "cell": [[5.601, 0.0, 0.0], [0.0, 5.601, 0.0], [0.0, 0.0, 8.019698]], "positions": [[1.399585, 1.400906, 8.018855], [4.200085, 1.399594, 0.000842], [1.400915, 4.201406, 8.018855], [4.201415, 4.200094, 0.000842], [0.000996, 0.000121, 2.004924], [2.799504, 2.800621, 2.004924], [1.399585, 1.400906, 4.010691], [4.200085, 1.399594, 4.009006], [1.400915, 4.201406, 4.010691], [4.201415, 4.200094, 4.009006], [5.600004, -0.000121, 6.014773], [2.801496, 2.800379, 6.014773], [0.0, 0.0, 0.0], [2.8005, 2.8005, 0.0], [0.0, 0.0, 4.009849], [2.8005, 2.8005, 4.009849], [2.80046, -1.7e-05, 2.004924], [4e-05, 2.800483, 2.004924], [2.80054, 1.7e-05, 6.014773], [-4e-05, 2.800517, 6.014773]]}}], "superlattice": {"thicknesses_A": {"BiScO₃": 22.5, "KNbO₃": 26.1}, "atoms_held": [1, 3, 6, 8, 11, 14, 17, 20, 23, 26, 29, 31, 34, 36, 39, 42, 45, 48, 51, 53, 56, 59, 63, 66, 70, 73, 76, 79, 82, 85, 89, 92, 95, 98, 102, 105, 108, 111, 115, 118], "structure_before_relaxing_A": {"symbols": ["O", "O", "O", "O", "O", "O", "O", "O", "O", "O", "O", "O", "O", "O", "O", "O", "O", "O", "O", "O", "O", "O", "O", "O", "O", "O", "O", "O", "O", "O", "O", "O", "O", "Sc", "Sc", "Sc", "Sc", "Sc", "Sc", "Sc", "Sc", "Sc", "Sc", "Sc", "Bi", "Bi", "Bi", "Bi", "Bi", "Bi", "Bi", "Bi", "Bi", "Bi", "Bi", "O", "O", "O", "O", "O", "O", "O", "O", "O", "O", "O", "O", "O", "O", "O", "O", "O", "O", "O", "O", "O", "O", "O", "O", "O", "O", "O", "O", "O", "O", "O", "O", "O", "O", "O", "O", "O", "O", "O", "Nb", "Nb", "Nb", "Nb", "Nb", "Nb", "Nb", "Nb", "Nb", "Nb", "Nb", "Nb", "Nb", "K", "K", "K", "K", "K", "K", "K", "K", "K", "K", "K", "K", "K"], "cell": [[5.601, 0.0, 0.0], [0.0, 5.601, 0.0], [0.0, 0.0, 48.530999]], "positions": [[1.051823, 1.729539, 48.074899], [1.051823, 1.729539, 7.713711], [1.051823, 1.729539, 15.883522], [3.852323, 1.070961, 8.62591], [3.852323, 1.070961, 16.795721], [1.748677, 4.530039, 48.074899], [1.748677, 4.530039, 7.713711], [1.748677, 4.530039, 15.883522], [4.549177, 3.871461, 8.62591], [4.549177, 3.871461, 16.795721], [0.62665, 0.161076, 2.042453], [0.62665, 0.161076, 10.212264], [0.62665, 0.161076, 18.382075], [2.17385, 2.961576, 2.042453], [2.17385, 2.961576, 10.212264], [2.17385, 2.961576, 18.382075], [1.051823, 1.729539, 4.541005], [1.051823, 1.729539, 12.710816], [1.051823, 1.729539, 20.880627], [3.852323, 1.070961, 3.628806], [3.852323, 1.070961, 11.798617], [3.852323, 1.070961, 19.968428], [1.748677, 4.530039, 4.541005], [1.748677, 4.530039, 12.710816], [1.748677, 4.530039, 20.880627], [4.549177, 3.871461, 3.628806], [4.549177, 3.871461, 11.798617], [4.549177, 3.871461, 19.968428], [4.97435, 5.439924, 6.127358], [4.97435, 5.439924, 14.297169], [3.42715, 2.639424, 6.127358], [3.42715, 2.639424, 14.297169], [3.42715, 2.639424, 22.46698], [-0.0, -0.0, 0.0], [-0.0, -0.0, 8.169811], [-0.0, -0.0, 16.339622], [2.8005, 2.8005, 8.169811], [2.8005, 2.8005, 16.339622], [-0.0, -0.0, 4.084905], [-0.0, -0.0, 12.254716], [-0.0, -0.0, 20.424527], [2.8005, 2.8005, 4.084905], [2.8005, 2.8005, 12.254716], [2.8005, 2.8005, 20.424527], [2.853301, 5.397346, 2.042453], [2.853301, 5.397346, 10.212264], [2.853301, 5.397346, 18.382075], [5.548199, 2.596846, 2.042453], [5.548199, 2.596846, 10.212264], [5.548199, 2.596846, 18.382075], [2.747699, 0.203654, 6.127358], [2.747699, 0.203654, 14.297169], [0.052801, 3.004154, 6.127358], [0.052801, 3.004154, 14.297169], [0.052801, 3.004154, 22.46698], [1.399585, 1.400906, 24.471062], [1.399585, 1.400906, 32.49076], [1.399585, 1.400906, 40.510458], [4.200085, 1.399594, 24.472747], [4.200085, 1.399594, 32.492445], [4.200085, 1.399594, 40.512143], [4.200085, 1.399594, 0.000842], [1.400915, 4.201406, 24.471062], [1.400915, 4.201406, 32.49076], [1.400915, 4.201406, 40.510458], [4.201415, 4.200094, 24.472747], [4.201415, 4.200094, 32.492445], [4.201415, 4.200094, 40.512143], [4.201415, 4.200094, 0.000842], [0.000996, 0.000121, 26.476829], [0.000996, 0.000121, 34.496527], [0.000996, 0.000121, 42.516225], [2.799504, 2.800621, 26.476829], [2.799504, 2.800621, 34.496527], [2.799504, 2.800621, 42.516225], [1.399585, 1.400906, 28.482596], [1.399585, 1.400906, 36.502294], [1.399585, 1.400906, 44.521992], [4.200085, 1.399594, 28.480911], [4.200085, 1.399594, 36.500609], [4.200085, 1.399594, 44.520307], [1.400915, 4.201406, 28.482596], [1.400915, 4.201406, 36.502294], [1.400915, 4.201406, 44.521992], [4.201415, 4.200094, 28.480911], [4.201415, 4.200094, 36.500609], [4.201415, 4.200094, 44.520307], [5.600004, 5.600879, 22.46698], [5.600004, 5.600879, 30.486678], [5.600004, 5.600879, 38.506376], [5.600004, 5.600879, 46.526074], [2.801496, 2.800379, 30.486678], [2.801496, 2.800379, 38.506376], [2.801496, 2.800379, 46.526074], [-0.0, -0.0, 24.471905], [-0.0, -0.0, 32.491603], [-0.0, -0.0, 40.511301], [2.8005, 2.8005, 24.471905], [2.8005, 2.8005, 32.491603], [2.8005, 2.8005, 40.511301], [2.8005, 2.8005, 0.0], [-0.0, -0.0, 28.481754], [-0.0, -0.0, 36.501452], [-0.0, -0.0, 44.52115], [2.8005, 2.8005, 28.481754], [2.8005, 2.8005, 36.501452], [2.8005, 2.8005, 44.52115], [2.80046, 5.600983, 26.476829], [2.80046, 5.600983, 34.496527], [2.80046, 5.600983, 42.516225], [4e-05, 2.800483, 26.476829], [4e-05, 2.800483, 34.496527], [4e-05, 2.800483, 42.516225], [2.80054, 1.7e-05, 22.46698], [2.80054, 1.7e-05, 30.486678], [2.80054, 1.7e-05, 38.506376], [2.80054, 1.7e-05, 46.526074], [5.60096, 2.800517, 30.486678], [5.60096, 2.800517, 38.506376], [5.60096, 2.800517, 46.526074]]}, "structure_after_relaxing_A": {"symbols": ["O", "O", "O", "O", "O", "O", "O", "O", "O", "O", "O", "O", "O", "O", "O", "O", "O", "O", "O", "O", "O", "O", "O", "O", "O", "O", "O", "O", "O", "O", "O", "O", "O", "Sc", "Sc", "Sc", "Sc", "Sc", "Sc", "Sc", "Sc", "Sc", "Sc", "Sc", "Bi", "Bi", "Bi", "Bi", "Bi", "Bi", "Bi", "Bi", "Bi", "Bi", "Bi", "O", "O", "O", "O", "O", "O", "O", "O", "O", "O", "O", "O", "O", "O", "O", "O", "O", "O", "O", "O", "O", "O", "O", "O", "O", "O", "O", "O", "O", "O", "O", "O", "O", "O", "O", "O", "O", "O", "O", "Nb", "Nb", "Nb", "Nb", "Nb", "Nb", "Nb", "Nb", "Nb", "Nb", "Nb", "Nb", "Nb", "K", "K", "K", "K", "K", "K", "K", "K", "K", "K", "K", "K", "K"], "cell": [[5.601, 0.0, 0.0], [0.0, 5.601, 0.0], [0.0, 0.0, 48.530999]], "positions": [[1.201767, 1.687275, 48.486522], [1.051823, 1.729539, 7.713711], [1.034029, 1.74359, 15.889767], [3.852323, 1.070961, 8.62591], [3.827768, 1.049629, 16.75689], [1.756369, 4.461106, 48.516463], [1.748677, 4.530039, 7.713711], [1.746987, 4.536623, 15.892167], [4.549177, 3.871461, 8.62591], [4.51082, 3.90557, 16.800199], [0.548313, 0.143945, 2.111436], [0.62665, 0.161076, 10.212264], [0.612001, 0.19862, 18.339521], [2.270101, 2.994654, 2.104257], [2.17385, 2.961576, 10.212264], [2.235098, 2.915031, 18.339461], [1.069554, 1.733406, 4.554086], [1.051823, 1.729539, 12.710816], [0.994952, 1.749788, 20.554715], [3.935979, 1.129903, 3.62631], [3.852323, 1.070961, 11.798617], [3.873079, 1.041417, 19.906705], [1.804704, 4.569526, 4.492057], [1.748677, 4.530039, 12.710816], [1.54691, 4.331882, 20.750698], [4.568972, 3.859418, 3.700467], [4.549177, 3.871461, 11.798617], [4.528584, 3.837607, 20.14899], [4.972562, 5.443116, 6.151299], [4.97435, 5.439924, 14.297169], [3.435836, 2.639539, 6.156757], [3.42715, 2.639424, 14.297169], [2.670925, 2.731999, 22.539588], [0.014812, -0.043553, 0.05058], [0.0, 0.0, 8.169811], [-0.013402, -0.011485, 16.313332], [2.8005, 2.8005, 8.169811], [2.826156, 2.805935, 16.318074], [-0.024775, -0.002828, 4.120666], [0.0, 0.0, 12.254716], [0.000679, -0.0084, 20.391526], [2.83065, 2.782393, 4.12138], [2.8005, 2.8005, 12.254716], [2.849936, 2.736018, 20.348676], [2.734247, 5.295412, 2.053804], [2.853301, 5.397346, 10.212264], [2.867929, 5.39146, 18.29977], [5.502837, 2.542724, 2.097792], [5.548199, 2.596846, 10.212264], [5.650017, 2.536159, 18.432109], [2.742859, 0.200779, 6.137655], [2.747699, 0.203654, 14.297169], [0.047064, 2.998269, 6.127079], [0.052801, 3.004154, 14.297169], [0.459803, 3.084067, 22.178413], [1.348486, 1.420821, 24.508027], [1.399585, 1.400906, 32.49076], [1.397492, 1.445106, 40.502621], [4.155114, 1.398941, 24.545948], [4.200085, 1.399594, 32.492445], [4.203182, 1.444721, 40.516042], [3.962471, 1.264716, 0.440398], [1.336496, 4.186262, 24.430678], [1.400915, 4.201406, 32.49076], [1.417255, 4.232161, 40.502834], [4.149493, 4.222468, 24.527973], [4.201415, 4.200094, 32.492445], [4.185761, 4.231883, 40.516824], [4.394351, 3.935421, 0.482324], [0.006114, -0.010862, 26.515885], [0.000996, 0.000121, 34.496527], [0.02205, 0.005993, 42.486439], [2.75666, 2.819268, 26.499641], [2.799504, 2.800621, 34.496527], [2.779524, 2.806829, 42.526674], [1.424612, 1.399132, 28.509756], [1.399585, 1.400906, 36.502294], [1.417636, 1.383695, 44.559647], [4.220247, 1.415764, 28.48768], [4.200085, 1.399594, 36.500609], [4.196069, 1.387199, 44.485157], [1.425054, 4.211895, 28.516107], [1.400915, 4.201406, 36.502294], [1.406154, 4.171812, 44.554748], [4.219571, 4.194058, 28.502065], [4.201415, 4.200094, 36.500609], [4.20836, 4.176674, 44.477647], [5.485608, 5.578392, 22.538546], [5.599272, 5.605369, 30.502447], [5.600004, 5.600879, 38.506376], [5.512285, 5.578046, 46.483555], [2.807236, 2.80036, 30.498662], [2.801496, 2.800379, 38.506376], [2.934438, 2.796432, 46.585528], [0.071631, 0.059491, 24.461577], [0.0, 0.0, 32.491603], [0.003937, -0.080398, 40.551203], [2.913718, 2.833524, 24.541734], [2.8005, 2.8005, 32.491603], [2.801504, 2.726299, 40.4572], [2.73313, 2.768308, -0.055813], [-0.0978, 0.009969, 28.478399], [0.0, 0.0, 36.501452], [-0.001148, 0.089078, 44.600265], [2.702763, 2.811933, 28.522048], [2.8005, 2.8005, 36.501452], [2.812666, 2.88646, 44.432206], [2.780797, 5.615759, 26.513479], [2.80046, 5.600983, 34.496527], [2.802603, 5.613455, 42.506287], [0.000578, 2.822308, 26.507355], [4e-05, 2.800483, 34.496527], [0.005342, 2.799737, 42.507205], [2.865865, 0.062555, 22.487654], [2.778638, 0.004155, 30.504761], [2.80054, 1.7e-05, 38.506376], [2.800276, 0.045058, 46.488567], [5.576736, 2.803897, 30.503665], [5.60096, 2.800517, 38.506376], [5.601447, 2.849908, 46.498013]]}}, "run_times": ["r²SCAN relaxation of a strained layer in the DFT code, 4 runs (20 atoms): 15 to 61 s each on 16 vCPUs (AMD EPYC, Intel Xeon).", "r²SCAN bands and permittivity of a strained layer in the DFT code, 2 runs (20 atoms): 80 to 109 s each on 16 vCPUs (Intel Xeon).", "r²SCAN, HSE06, dielectric-dependent hybrid and spin–orbit levels of a strained layer in the DFT code, 2 runs (20 atoms): 156 to 233 s each on 16 vCPUs (AMD EPYC, Intel Xeon).", "r²SCAN relaxation of the superlattice (120 atoms): 664 s on 16 vCPUs (Intel Xeon)."]}